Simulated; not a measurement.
{"formula": "Cu7Cd4As", "space_group": "Pnnm", "property": "optical response and colour of a metal", "method": {"name": "r²SCAN", "program": "dft", "known_error": "In our tests on 21 metals, its reflectance near 633 nm missed the measured one by 4 percentage points in the median, but by 19 to 28 in copper, TiN and AuAl₂, and in an earlier test by 38 in VN."}, "notes": ["The spectrum is that of independent particles, without local fields or spin–orbit coupling. The free electrons' damping isn't calculated, but taken as 0.1 eV. The transitions between bands are smeared by 0.1 eV, and their lifetimes, which would smooth peaks and dips, are left out.", "A reflectance is a flat surface's at normal incidence, and the colour is that of its mirror reflection in daylight. They and ε are means over polarisations. The film is free-standing and has that mean ε, and the sunlight is AM1.5G. The sphere is far smaller than the wavelength, and a value for a range is a mean over photon energy.", "r²SCAN puts the filled d bands of Cu too high, so any transitions from them begin too low, in a true metal by some tenths of an eV.", "The lowest plasmon is taken as the first energy at which ε₁ rises through zero with an ε₂ under 2, or under 5 if that zero is sharp. The strongest peak of energy loss can lie far higher. Over 8 eV ε₁ often grazes zero, so the plasmon can be many eV wide, and another zero could have counted. Its energy hasn't been tested against measurement."], "values": {"unscreened_plasma_energy_of_free_electrons_eV": 4.26, "least_unscreened_plasma_energy_over_polarisations_eV": 4.04, "polarisation_of_plasmon_and_onset": "none, as they are those of the mean ε", "lowest_plasmon_eV": 10.89, "interband_onset_eV": null, "reflectance_percent": {"450 nm": 63, "550 nm": 65, "633 nm": 67, "650 nm": 68}, "permittivity_at_633_nm": {"ε1": -12, "ε2": 22}, "interband_ε2": {"0.5 eV": 98, "0.75 eV": 61, "1 eV": 48, "1.25 eV": 43, "1.5 eV": 34, "2 eV": 21, "3 eV": 11, "5 eV": 5.6}, "plasmonic_quality_−ε1/ε2_at_633_nm": 0.55, "colour_CIELAB": {"L*": 85, "a*": 0, "b*": 2, "C*": 2}, "sunlight_absorbed_by_an_opaque_piece_percent": 31, "daylight_through_a_10_nm_film_percent": 21, "width_of_hyperbolic_range_eV": 0.0, "absorption_of_a_small_sphere_in_water_um2_per_um3": {"400 to 700 nm": 15, "700 to 1350 nm": 3.5}, "mean_interband_ε2_from_800_to_2500_nm": 53}, "structure": {"cell": {"a": 7.125, "b": 9.851, "c": 5.063}, "sites": [["Cu", "2a", 0, 0, 0], ["Cu", "4g", 0.0182, 0.2505, 0], ["Cu", "8h", 0.239, 0.6221, 0.2552], ["Cd", "4g", 0.3414, 0.8685, 0], ["Cd", "4g", 0.406, 0.3661, 0], ["As", "2c", 0, 0.5, 0]], "relaxed_in": "r²SCAN", "starting_structure": "a measured one from the Crystallography Open Database"}, "ground_state": {"method": "r²SCAN", "program": "dft", "energy_above_hull_meV_per_atom": 22, "magnetic_order": "none"}, "notes_on_the_results": {"notes": ["The free electrons' plasma energy is 4.26 eV (4.0 along a, 4.5 along b and 4.3 along c). With the transitions between bands, the lowest plasmon lies at 10.89 eV, where the mean ε₁ rises through zero and ε₂, with the free electrons' part, is 1.4.", "The mean ε₂ of the transitions between bands is already over 1 at 0.3 eV, the lowest energy that is looked at, so no onset is given. A clear window, in which it stays under 1 just above the plasmon, is looked for only where the plasmon lies under 5 eV.", "At 633 nm, depending on the polarisation, it reflects 68% along a, 66% along b and 69% along c, a contrast of 3 points.", "The absorption of a small sphere of it in water has no strong, clear peak between 0.5 and 5 eV, but rises to 94 μm² per μm³ by 5 eV. The sphere's plasmon needs ε₁ near −3.5 and a small ε₂."]}, "run_times": {"this_property": ["r²SCAN single point with independent-particle optics (24 atoms, 180 k-points, 90-point k-mesh for the optics, 338 bands, k·p interpolation between the k-points): 2.7 min on 16 vCPUs (Intel Xeon)."]}}